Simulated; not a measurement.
{"formula": "SrSe", "space_group": "Fm-3m", "property": "point defect", "of": {"defect": "La on Sr's site"}, "method": {"name": "HSE06 supercell at one k-point, with the atoms held where r²SCAN+rVV10 left them after a search in PBEsol, and corrected for its size", "program": "VASP 6.6.1, with our DFT code for the band gap and the permittivities, and pydefect 0.10.1 for the correction"}, "notes": ["Charges from +1 to −3 were calculated, in a supercell of 54 atoms whose images lie 13.2 Å apart. There, at one mean-value k-point, away from Γ, VASP relaxed 18 defect structures with PBEsol, and then, with r²SCAN+rVV10, the best at each charge that the defect held. A relaxation stops, often at its first step in the second functional, once it is predicted to gain under 4 meV more in the first or 8 meV in the second, and that gain is counted. One that runs out of steps may have up to 50 meV left. The size correction (after Kumagai and Oba) uses a static permittivity of 10.2.", "VASP then ran HSE06 on four of the defect's structures and on the perfect cell, with the atoms held. Those are the states that were stable in r²SCAN or might become so, with any other spin that lay lowest in PBEsol but that neither of the two could hold, and the hybrid hasn't tested any other charge. The valence-band top is the perfect cell's highest level, moved by r²SCAN's step from its k-point to the true top, and the gap of 3.1 eV is HSE06's by our DFT code.", "Only the nearest neighbours are listed, so longer bonds may be left out.", "The remaining notes are on the crystal's structure and ground state.", "The gap in r²SCAN+rVV10 is typically 20 to 30% too narrow, by our tests."], "caution": "Some of these results are doubtful; see the notes after them.", "values": {"host_band_gap_eV": 3.06, "stable_charges": [1, 0], "further_charges_may_be_stable": true, "transition_levels": [{"charges": "+1/0", "above_valence_band_eV": 3.02, "below_conduction_band_eV": 0.05, "kind": "shallow donor"}]}, "structure": {"cell": {"a": 6.243}, "sites": [["Sr", "4a", 0, 0, 0], ["Se", "4b", 0.5, 0.5, 0.5]], "relaxed_in": "r²SCAN+rVV10", "starting_structure": "a measured one from the Crystallography Open Database"}, "ground_state": {"method": "r²SCAN+rVV10", "program": "our DFT code", "energy_above_hull_meV_per_atom": 0, "magnetic_order": "none"}, "notes_on_the_results": {"notes": ["As the Fermi level rises through the gap, the defect's charge goes from +1 to 0. (+1/0) is shallow: no deeper state of its electron was found, and a hydrogen-like model with a calculated band mass of 0.39 free-electron masses binds it by roughly 0.05 eV. No negative state was found to be stable in the gap (though the crossing (+1/−1) lies only 0.14 eV inside the conduction band).", "Counting from the valence-band top, the study from r²SCAN+rVV10's energies, in the same gap, has (+1/0) shallow, about 0.05 eV from the conduction-band bottom by a hydrogen-like model.", "At a charge of +1, it has 6 Se at 3.03 Å, where Sr had 6 Se at 3.12 Å.", "Where La has a partly filled d or f shell, its levels are less sure, since its structures and spins come from semilocal functionals, and a hybrid too can misplace such a shell. At a charge of −1 the extra electrons spread widely from each of the search's usual starting structures that settled in PBEsol, whose conduction band lies too low. So three distorted starting structures were relaxed again at a k-point where that band lies 0.27 eV higher. None gave a settled structure with those electrons localised in the gap. A DX centre isn't ruled out.", "A shallow level's depth isn't the hybrid's own, since the model takes its mass and permittivity from the study in r²SCAN. HSE06 often makes so wide a gap too narrow, by a few tenths of an eV or, in the widest, by over 2 eV, so levels may lie further from one edge or both than is given, and one just inside the true gap may be missed."], "on_the_method": {"known_error": "Twenty donors' levels were 0.13 eV from measured ones on average, but the eight deeper than 0.1 eV were 0.3 off and the worst 1.2."}}, "run_times": {"this_property": ["Our DFT code, r²SCAN single point, 2 runs (2 atoms): 4 s (5×5×5 k-mesh) and 5 s (9×9×9 k-mesh) on 4 vCPUs (AMD EPYC).", "Our DFT code, r²SCAN single point with band energies, 2 runs (2 atoms, 5×5×5 k-mesh): 3 s (bands at 6 k-points) and 5 s (bands at 46 k-points) on 4 vCPUs (AMD EPYC).", "Our DFT code, HSE06 single point with band energies (2 atoms, 5×5×5 k-mesh, bands at 1 k-point): 9 s on 16 vCPUs (Intel Xeon).", "Our DFT code, r²SCAN single point with band energies (2 atoms, 7×7×7 k-mesh, bands at 4 k-points): 6 s on 4 vCPUs (Intel Xeon).", "Our DFT code, r²SCAN DFPT Γ-point phonons, permittivity and Born charges with their ground state (2 atoms, 5×5×5 k-mesh, further k-points of its own for the field's response): 25 s on 4 vCPUs (Intel Xeon).", "pydefect, finite-size charge corrections, 25 runs: 2 to 4 s each on 4 vCPUs (AMD EPYC), summing to 57 s.", "Its runs, timed or not, include those on the perfect crystal, and the semilocal search for the defect's structures."]}}